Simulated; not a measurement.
{"material": "amorphous Sb₂₀Se₅₃.₆Te₂₆.₄", "family": "chalcogenide glasses", "design": {"Ge": 0, "As": 0, "Sb": 20, "Si": 0, "Ga": 0, "chalcogens": {"Se": 67, "Te": 33}}, "nominal_atomic_percent": {"Sb": 20, "Se": 53.6, "Te": 26.4}, "method": "One small cell of this glass, which a learned potential quenched from the melt. r²SCAN-D3 in the DFT code relaxed the atoms without spin, in a cell whose volume the potential had set, and HSE06 was run on the result. A gap lies between a cell's highest filled and lowest empty levels at Γ. The gap without tail states leaves about four orbitals per hundred atoms out of each band. The formation energy is from the elements' crystals, with no correction. The quench is many orders of magnitude faster than any real melt's, and the glass has no hydrogen or pores, so a deposited film may be denser or lighter. This composition may crystallise or unmix when it is really melted. In tests r²SCAN-D3 lowered the potential's resting cells by 20 to 75 meV/atom, so the potential's structures are approximate. No glass with Sb and without Ge was compared with measurements. In such selenides this potential has given Sb four Se at 2.72 Å, where measured Ge–Ga–Sb–Se glasses have three at 2.58 Å, so this network may be its artefact.", "check_against_measurements": "None of these values has been checked against measurements.", "atoms_in_the_cell": {"Sb": 16, "Se": 43, "Te": 21}, "shows_crystalline_order": false, "formation_energy_ev_per_atom": -0.022, "relaxation": {"converged": true, "steps": 17, "energy_change_ev": -4.32, "largest_force_left_ev_per_angstrom": 0.064}, "structure_from_the_learned_potential": {"cubic_cell_side_angstrom": 13.668, "positions_angstrom": {"Sb": [[3.004, 8.823, 7.536], [12.763, 1.039, 4.293], [10.278, 10.408, 4.078], [5.655, 2.584, 7.951], [7.028, 12.951, 8.87], [10.023, 2.757, 2.402], [3.813, 8.933, 2.789], [5.706, 11.771, 1.647], [13.472, 11.159, 10.96], [7.889, 5.509, 8.066], [12.067, 12.457, 7.389], [6.304, 9.166, 8.814], [3.327, 6.125, 0.243], [5.773, 8.775, 12.797], [2.962, 0.12, 8.281], [1.679, 5.633, 3.501]], "Se": [[1.816, 12.713, 11.581], [4.846, 10.691, 7.28], [8.43, 0.506, 10.722], [10.224, 0.92, 4.506], [1.625, 4.927, 6.974], [3.895, 12.871, 3.478], [12.078, 10.426, 0.887], [0.034, 5.267, 13.314], [10.504, 5.609, 10.624], [4.553, 4.801, 11.902], [4.418, 7.309, 9.096], [7.531, 10.322, 0.226], [1.389, 7.736, 2.0], [5.619, 10.666, 10.784], [5.546, 13.2, 13.064], [13.534, 0.861, 6.768], [3.821, 7.422, 5.386], [6.121, 4.691, 6.367], [3.909, 1.336, 6.254], [3.216, 4.189, 1.968], [6.184, 1.352, 3.45], [4.913, 0.658, 9.982], [9.196, 1.198, 0.477], [5.553, 6.983, 1.332], [10.09, 4.822, 0.52], [7.638, 13.295, 2.795], [13.166, 4.511, 2.555], [10.349, 11.794, 1.8], [12.682, 3.658, 4.707], [8.505, 11.607, 5.611], [12.181, 4.176, 9.725], [1.594, 2.091, 9.385], [0.337, 11.014, 8.419], [7.75, 7.2, 11.714], [10.811, 2.601, 8.609], [7.579, 1.06, 7.055], [10.556, 7.815, 5.839], [7.285, 3.754, 9.803], [3.672, 10.252, 0.449], [12.513, 11.423, 5.01], [11.947, 13.432, 10.659], [6.185, 9.845, 3.728], [9.916, 12.452, 11.303]], "Te": [[1.768, 8.749, 11.736], [13.045, 7.732, 5.16], [7.427, 3.598, 3.156], [0.454, 6.507, 10.987], [10.006, 4.168, 6.717], [6.149, 3.372, 13.232], [8.909, 7.986, 2.039], [2.929, 4.241, 9.085], [9.316, 9.18, 11.459], [13.208, 1.21, 0.683], [2.284, 11.06, 4.055], [4.272, 1.488, 0.32], [6.415, 7.537, 5.148], [0.7, 2.924, 12.54], [11.382, 7.939, 0.79], [9.475, 6.117, 4.138], [1.31, 12.764, 0.41], [0.114, 6.868, 7.716], [9.774, 3.046, 12.428], [10.901, 7.956, 9.51], [9.192, 10.787, 7.907]]}}, "structure_relaxed_by_dft": {"cubic_cell_side_angstrom": 13.668, "positions_angstrom": {"Sb": [[3.084, 9.132, 7.409], [13.2, 0.927, 4.503], [10.856, 10.586, 3.886], [5.575, 2.463, 7.788], [7.241, 12.995, 8.909], [10.077, 3.313, 2.915], [3.779, 8.862, 2.793], [5.702, 11.953, 1.726], [13.322, 10.776, 11.016], [7.664, 5.415, 7.639], [11.971, 12.541, 7.728], [6.333, 9.218, 8.948], [3.368, 5.91, 0.284], [5.519, 8.837, 12.672], [2.665, 0.055, 8.171], [1.644, 5.474, 3.668]], "Se": [[1.782, 12.21, 11.465], [5.038, 10.796, 7.2], [8.465, 0.566, 10.889], [10.606, 0.932, 3.946], [1.757, 4.379, 7.19], [4.148, 12.943, 3.604], [12.4, 10.117, 0.883], [13.387, 5.159, 0.155], [10.423, 5.238, 10.394], [5.134, 4.877, 12.171], [4.365, 7.516, 9.009], [7.633, 10.156, 13.553], [1.47, 7.567, 2.108], [5.432, 10.754, 10.862], [5.211, 13.29, 13.164], [13.627, 0.856, 7.197], [3.73, 7.461, 5.368], [5.805, 4.453, 6.079], [3.448, 1.596, 6.322], [3.326, 4.02, 2.012], [6.428, 1.691, 3.813], [5.053, 0.499, 9.707], [10.168, 2.086, 0.548], [5.337, 7.001, 1.568], [8.81, 5.742, 0.622], [7.579, 13.627, 2.748], [12.943, 4.412, 3.04], [11.015, 11.889, 1.532], [13.098, 3.527, 5.243], [8.872, 11.485, 5.369], [11.817, 3.593, 9.517], [1.974, 1.88, 10.009], [0.024, 10.674, 8.444], [7.582, 7.283, 11.077], [10.3, 2.43, 8.107], [7.427, 0.852, 6.836], [10.971, 8.163, 5.953], [7.147, 3.75, 9.501], [3.671, 10.19, 0.517], [12.839, 11.774, 5.096], [12.105, 13.521, 10.352], [6.292, 9.792, 3.815], [10.125, 12.662, 11.3]], "Te": [[1.438, 8.52, 11.615], [0.339, 7.681, 5.305], [7.206, 3.786, 2.564], [13.193, 6.554, 11.581], [9.944, 4.232, 6.351], [5.988, 2.709, 13.104], [8.535, 8.825, 2.05], [3.131, 4.023, 9.34], [9.442, 8.902, 11.42], [13.012, 0.798, 0.292], [2.308, 11.217, 3.907], [3.655, 1.463, 0.405], [6.325, 7.621, 5.254], [0.689, 3.018, 12.812], [10.913, 7.905, 0.669], [9.507, 6.906, 4.291], [1.432, 12.652, 0.304], [0.657, 6.638, 7.848], [9.053, 3.828, 12.712], [11.07, 7.778, 9.377], [9.551, 9.969, 7.395]]}}, "run_times": ["a learned potential's quench at 0.5 K/ps in LAMMPS, 4 melts to a run, 4 runs (399 to 401 atoms): 6,904 to 7,020 s each on 4 vCPUs (AMD EPYC).", "a learned potential's quench of 6 small cells in LAMMPS (80 atoms): 196 s on 4 vCPUs (AMD EPYC).", "r²SCAN-D3 relaxation, 6 runs (79 to 80 atoms): 265 to 936 s each on 16 vCPUs (Intel Xeon).", "r²SCAN-D3 single point, 6 runs (79 to 80 atoms): 15 to 72 s each on 16 vCPUs (AMD EPYC, Intel Xeon).", "HSE06 single point, 6 runs (79 to 80 atoms): 395 to 830 s each on 16 vCPUs (Intel Xeon)."]}